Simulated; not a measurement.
{"material": "amorphous SiO₂/largely crystalline HfO₂ with an oxide layer of 50% Al and 50% Dy", "family": "dipole layers between amorphous silica and largely crystalline hafnia", "design": {"dopant": "Al", "codopant": "Dy", "share": 50}, "added_cations_1e14_per_cm2": {"Al": 3.63, "Dy": 3.63}, "method": "Learned potentials made this structure. NEP89 quenched the two films, and PET-MAD relaxed them, and then, with every mass set to 25 u, melted the middle of the stack at 5000 K, held it at 3200 K for 4.5 ps, cooled it to 1400 K in 9 ps and then to 100 K, and relaxed it. r²SCAN in our DFT code at 500 eV (PAW, Γ point, dipole correction) then relaxed it for up to 12 steps, towards 0.12 eV/Å. Atoms tagged 0 stayed where the potentials put them, and those tagged 2 moved as one body. The undoped stacks' and crystalline oxides' values were calculated beforehand in our DFT code, with the same PAW files. A threshold shift is the vacuum step of a blank, which is the same stack with a layer of HfO₂, less this stack's. The learned potential is poor for open 4f shells, so it melted Y in place of Dy, and only the DFT relaxation tells the two apart. There Dy is trivalent, with its 4f electrons held in the core, so their levels are left out of the gap.", "check_against_measurements": "This method missed its check: for six elements, differences between mean shifts were 0.32 V off, where 0.25 was allowed and predicting no change gives 0.44. That supports a large change's direction, and not its size. The other quantities are unchecked. Measured with Al alone, in other stacks: +40 mV for each 10¹⁴/cm² (Suarez-Segovia et al., IEEE Electron Device Letters), and +0.12 V for 0.56 nm of its oxide (Zheng et al., IEEE Transactions on Electron Devices, 2022). Measured with Dy alone, in other stacks: about −0.25 V from a 1 nm cap, of which an unknown share reached the interface (Van Elshocht et al., Journal of Vacuum Science and Technology B 27, 209, 2009).", "limits": "There is no silicon channel, gate metal or fixed charge, and the layer was put at the interface by hand. The potentials have no explicit long-range electrostatics. PET-MAD's energies favour large dipoles more than r²SCAN's do, so it probably exaggerates differences between layers. The slab's free faces can set its gap. The melt's height is fixed by an assumed volume for each oxide, which the added thickness mostly repeats.", "note": "This is one small glass. Its step scatters from glass to glass by 0.6 to 1.2 V, depending on the layer, so only the mean of many is a prediction. A state's shares are as our DFT code divides it among the atoms, and another division would give other shares.", "caution": "Some of these results are doubtful; see the notes after them.", "zero_of_the_shifts": "The blank only adds HfO₂ to HfO₂, which should shift nothing, yet its vacuum step lies 0.26 ± 0.05 V from that of the stack with no layer, for an unknown cause. So the zero of these shifts is unsure by about that much, and those from the blank were mostly more negative than the measured ones. This layer's mean shift is negative from the blank and positive from the stack with no layer, so the calculation doesn't show which way it moves a threshold.", "threshold_shift_of_all_cells_V": {"mean": -0.203, "standard_error": 0.077, "cells": 127, "mean_from_the_stack_with_no_layer": 0.067}, "r2SCAN": {"vacuum_step_hafnia_less_silica_eV": -4.156, "slab_gap_eV": 1.663, "highest_filled_state_shares": {"Si": 0.04, "O": 0.96, "Hf": 0.0, "Al": 0.0, "Dy": 0.0}, "lowest_empty_state_shares": {"Si": 0.0, "O": 0.4, "Hf": 0.6, "Al": 0.0, "Dy": 0.0}, "threshold_shift_V": 2.361, "largest_force_left_eV_per_angstrom": 0.677, "dopants": {"Al": {"effective_coordination_number": 3.96, "oxygen_bond_angstrom": 1.746, "share_of_its_oxygens_on_Si": 0.36, "share_of_its_oxygens_on_Hf": 0.5}, "Dy": {"effective_coordination_number": 5.14, "oxygen_bond_angstrom": 2.254, "share_of_its_oxygens_on_Si": 0.72, "share_of_its_oxygens_on_Hf": 0.28}}, "Si_O_Si_bridges": 39, "oxygens_on_one_Si": 19, "O_O_bonds": 0}, "structure_from_the_learned_potentials": {"cell_angstrom": [10.5, 10.5, 29.0], "elements": "Si O O Si O O Si O O O O O O O O O O O Si Si O Si O O O O Si Si O O Si O O Si Si O Si O Si Si O O O O Si Si O O O O O O O Si Si O O O Si Si Si O O Si O O O Si O O O Si O O O O Hf O O O O Hf O O O O Hf O O O O O O Hf O Hf O O Hf O O O O Hf Hf Hf Hf Hf O Hf Hf Hf Hf O Hf Hf Hf O Hf O O O O Hf O Hf O O O O O O O O O O Hf O O Hf O Hf O O Al O O O Dy Dy Dy Dy O O O Al Al O O O O O Al O", "tags": "00100110100011011001000010011011101100100111100001101101110010010111010111121121111211222212122221221222112121112122112211122111221212221122211211111111111111111111", "positions_angstrom": [[9.808, 4.388, 6.239], [6.827, 3.411, 8.033], [8.501, 9.454, 11.883], [0.954, 9.727, 6.687], [6.502, 7.398, 5.691], [4.9, 7.088, 10.142], [2.937, 4.436, 9.271], [2.878, 5.903, 8.595], [8.349, 7.506, 10.011], [0.759, 0.532, 5.701], [5.803, 4.938, 6.243], [9.678, 7.114, 7.695], [6.032, 3.421, 12.82], [4.025, 1.636, 11.798], [9.866, 4.404, 7.854], [2.784, 8.279, 9.37], [6.755, 7.824, 16.912], [4.779, 7.23, 7.528], [6.358, 0.833, 6.675], [1.28, 1.868, 16.376], [8.28, 4.0, 5.845], [10.03, 7.358, 6.131], [0.396, 3.266, 5.746], [7.738, 0.859, 7.573], [6.203, 4.775, 10.308], [0.888, 8.255, 6.005], [6.811, 3.658, 6.437], [9.756, 10.163, 11.206], [2.948, 9.718, 11.624], [4.859, 0.7, 7.391], [0.062, 4.48, 9.321], [3.535, 5.564, 13.349], [9.464, 4.588, 15.777], [3.263, 0.778, 7.825], [5.902, 3.53, 9.401], [2.987, 4.906, 10.876], [3.914, 7.117, 8.871], [10.159, 9.804, 7.709], [5.618, 2.058, 12.006], [6.037, 6.415, 6.886], [4.265, 3.652, 8.852], [10.388, 0.62, 12.36], [6.095, 2.224, 10.42], [1.499, 3.674, 9.132], [1.626, 5.763, 11.291], [0.844, 1.93, 6.552], [7.196, 6.24, 8.045], [6.655, 10.052, 5.694], [10.175, 5.834, 5.565], [0.825, 4.844, 12.369], [0.624, 5.879, 9.992], [2.39, 1.992, 7.114], [0.53, 9.248, 10.632], [3.893, 0.34, 10.785], [7.415, 8.677, 6.088], [0.576, 6.496, 14.612], [9.579, 4.018, 10.592], [3.162, 0.838, 9.433], [9.21, 0.554, 8.22], [8.287, 7.394, 8.463], [7.44, 6.505, 16.359], [6.299, 2.237, 5.83], [8.869, 8.301, 5.444], [2.007, 8.637, 10.757], [10.222, 1.77, 7.751], [8.967, 5.387, 13.238], [6.05, 0.768, 13.0], [9.645, 5.855, 14.705], [7.6, 8.695, 7.73], [9.171, 0.436, 9.835], [2.43, 9.941, 7.355], [9.794, 4.309, 12.198], [9.817, 2.883, 19.412], [2.884, 5.1, 16.177], [7.927, 3.236, 17.836], [6.265, 9.141, 23.545], [6.056, 9.598, 17.569], [2.65, 5.64, 19.852], [2.766, 9.144, 23.547], [6.36, 8.225, 19.455], [2.736, 0.36, 19.732], [9.75, 4.398, 17.933], [2.738, 8.089, 19.977], [4.511, 6.738, 21.543], [9.54, 8.157, 19.217], [4.569, 5.792, 18.117], [4.509, 2.74, 23.119], [9.763, 6.702, 23.504], [1.013, 9.463, 21.734], [2.763, 3.889, 23.556], [6.375, 5.599, 19.867], [6.26, 1.448, 23.49], [6.219, 2.958, 19.615], [2.763, 0.078, 22.014], [1.005, 1.492, 21.534], [6.265, 0.079, 22.017], [4.509, 1.488, 21.533], [6.242, 0.45, 19.853], [9.764, 0.082, 22.02], [9.765, 9.146, 23.552], [9.703, 5.617, 19.86], [4.514, 9.461, 21.728], [8.013, 1.492, 21.538], [4.515, 7.994, 23.124], [1.057, 1.88, 19.429], [6.217, 4.449, 18.127], [1.01, 2.74, 23.124], [9.909, 9.82, 18.193], [6.258, 3.889, 23.547], [0.983, 7.0, 19.456], [7.931, 7.003, 19.546], [7.883, 1.736, 19.34], [8.016, 7.995, 23.124], [4.546, 3.302, 17.699], [6.261, 5.329, 22.023], [2.762, 5.33, 22.029], [4.566, 1.789, 19.434], [1.192, 8.729, 18.126], [1.014, 7.996, 23.129], [9.761, 1.45, 23.494], [5.883, 2.251, 15.425], [9.884, 0.355, 19.838], [1.027, 3.177, 17.422], [9.763, 5.332, 22.03], [8.016, 6.74, 21.542], [2.583, 6.39, 14.733], [8.125, 5.885, 17.805], [5.781, 7.682, 12.721], [8.014, 4.214, 21.737], [8.017, 9.463, 21.731], [2.752, 2.921, 19.454], [2.763, 6.701, 23.5], [2.84, 1.778, 16.065], [2.759, 1.447, 23.485], [1.012, 4.216, 21.742], [6.266, 6.699, 23.494], [2.796, 4.613, 18.026], [0.82, 0.776, 17.612], [4.508, 4.212, 21.732], [8.011, 2.743, 23.124], [9.76, 3.891, 23.556], [4.552, 7.199, 19.496], [0.9, 5.689, 17.951], [1.009, 6.743, 21.546], [4.503, 2.031, 16.426], [4.858, 0.816, 17.684], [5.909, 9.977, 15.534], [0.376, 1.64, 15.12], [6.776, 8.585, 10.967], [4.601, 9.183, 13.553], [7.508, 3.564, 14.498], [5.088, 5.691, 11.879], [3.35, 8.17, 14.857], [8.255, 1.38, 14.623], [1.968, 7.285, 11.722], [2.718, 9.362, 18.767], [9.801, 1.459, 13.733], [8.022, 0.101, 17.897], [4.243, 8.798, 18.104], [8.556, 6.938, 15.294], [5.27, 10.078, 10.627], [9.36, 3.031, 13.061], [6.63, 0.808, 14.663], [6.564, 5.169, 16.036]]}, "structure_after_r2SCAN": {"cell_angstrom": [10.5, 10.5, 29.0], "elements": "Si O O Si O O Si O O O O O O O O O O O Si Si O Si O O O O Si Si O O Si O O Si Si O Si O Si Si O O O O Si Si O O O O O O O Si Si O O O Si Si Si O O Si O O O Si O O O Si O O O O Hf O O O O Hf O O O O Hf O O O O O O Hf O Hf O O Hf O O O O Hf Hf Hf Hf Hf O Hf Hf Hf Hf O Hf Hf Hf O Hf O O O O Hf O Hf O O O O O O O O O O Hf O O Hf O Hf O O Al O O O Dy Dy Dy Dy O O O Al Al O O O O O Al O", "tags": "00100110100011011001000010011011101100100111100001101101110010010111010111121121111211222212122221221222112121112122112211122111221212221122211211111111111111111111", "positions_angstrom": [[9.808, 4.388, 6.239], [6.827, 3.411, 8.033], [8.378, 9.407, 11.886], [0.954, 9.727, 6.687], [6.502, 7.398, 5.691], [4.902, 7.115, 10.138], [2.922, 4.419, 9.218], [2.878, 5.903, 8.595], [8.364, 7.475, 10.013], [0.759, 0.532, 5.701], [5.803, 4.938, 6.243], [9.678, 7.114, 7.695], [5.808, 3.58, 12.74], [3.913, 1.68, 11.833], [9.866, 4.404, 7.854], [2.744, 8.255, 9.412], [6.67, 8.131, 16.826], [4.779, 7.23, 7.528], [6.358, 0.833, 6.675], [1.101, 2.283, 15.904], [8.28, 4.0, 5.845], [10.03, 7.358, 6.131], [0.396, 3.266, 5.746], [7.738, 0.859, 7.573], [6.154, 4.793, 10.292], [0.888, 8.255, 6.005], [6.811, 3.658, 6.437], [9.61, 10.13, 11.159], [2.654, 9.831, 11.573], [4.859, 0.7, 7.391], [0.115, 4.537, 9.278], [3.039, 5.705, 12.949], [9.238, 5.004, 15.375], [3.263, 0.778, 7.825], [5.883, 3.554, 9.364], [3.009, 4.805, 10.824], [3.914, 7.117, 8.871], [10.159, 9.804, 7.709], [5.495, 2.176, 11.94], [6.037, 6.415, 6.886], [4.265, 3.652, 8.852], [10.248, 0.662, 12.239], [6.001, 2.237, 10.387], [1.498, 3.657, 9.06], [1.742, 5.692, 11.459], [0.844, 1.93, 6.552], [7.196, 6.24, 8.045], [6.655, 10.052, 5.694], [10.175, 5.834, 5.565], [0.683, 4.822, 12.403], [0.747, 5.832, 10.093], [2.39, 1.992, 7.114], [0.351, 9.193, 10.574], [3.728, 0.366, 10.852], [7.415, 8.677, 6.088], [0.211, 7.066, 14.276], [9.52, 4.084, 10.431], [3.205, 0.86, 9.428], [9.21, 0.554, 8.22], [8.287, 7.394, 8.463], [7.178, 6.872, 15.957], [6.299, 2.237, 5.83], [8.869, 8.301, 5.444], [1.851, 8.644, 10.719], [10.222, 1.77, 7.751], [8.765, 5.611, 12.88], [6.082, 0.967, 12.908], [9.356, 6.267, 14.28], [7.6, 8.695, 7.73], [9.037, 0.411, 9.812], [2.43, 9.941, 7.355], [9.639, 4.449, 11.998], [9.549, 3.256, 18.923], [2.544, 5.69, 15.725], [7.671, 3.579, 17.303], [5.987, 9.548, 23.016], [5.804, 9.98, 17.357], [2.409, 6.062, 19.328], [2.488, 9.55, 23.017], [5.998, 8.628, 19.164], [2.444, 0.737, 19.218], [9.509, 4.787, 17.473], [2.421, 8.499, 19.479], [4.233, 7.145, 21.013], [9.25, 8.551, 18.673], [4.331, 6.143, 17.62], [4.232, 3.147, 22.589], [9.485, 7.109, 22.974], [0.735, 9.87, 21.204], [2.485, 4.296, 23.027], [6.131, 5.968, 19.353], [5.983, 1.854, 22.96], [5.954, 3.322, 19.108], [2.486, 0.485, 21.484], [0.727, 1.899, 21.004], [5.987, 0.485, 21.487], [4.231, 1.894, 21.004], [5.961, 0.812, 19.331], [9.486, 0.489, 21.49], [9.487, 9.552, 23.022], [9.428, 6.023, 19.374], [4.236, 9.868, 21.198], [7.736, 1.898, 21.008], [4.237, 8.401, 22.594], [0.809, 2.265, 18.91], [5.942, 4.8, 17.633], [0.733, 3.147, 22.594], [9.65, 10.218, 17.642], [5.98, 4.296, 23.017], [0.667, 7.42, 18.931], [7.604, 7.419, 18.967], [7.649, 2.145, 18.806], [7.738, 8.401, 22.595], [4.258, 3.664, 17.201], [5.983, 5.736, 21.493], [2.484, 5.736, 21.5], [4.263, 2.213, 18.936], [0.916, 9.12, 17.602], [0.736, 8.403, 22.599], [9.483, 1.856, 22.965], [5.843, 2.456, 15.248], [9.668, 0.72, 19.313], [0.843, 3.562, 16.98], [9.485, 5.739, 21.5], [7.738, 7.147, 21.012], [2.212, 6.892, 14.187], [7.912, 6.173, 17.34], [5.784, 7.626, 12.703], [7.736, 4.621, 21.207], [7.739, 9.87, 21.202], [2.49, 3.31, 19.028], [2.486, 7.108, 22.97], [2.653, 2.155, 15.616], [2.481, 1.854, 22.955], [0.734, 4.622, 21.212], [5.988, 7.105, 22.965], [2.532, 5.028, 17.483], [0.571, 1.167, 17.083], [4.231, 4.618, 21.202], [7.733, 3.15, 22.594], [9.483, 4.298, 23.026], [4.205, 7.555, 18.986], [0.616, 6.075, 17.485], [0.731, 7.15, 21.016], [4.299, 2.343, 15.98], [4.524, 1.137, 17.267], [5.837, 10.152, 15.333], [0.259, 2.21, 14.616], [6.713, 8.491, 10.9], [4.721, 9.342, 13.305], [7.401, 3.772, 14.303], [5.0, 5.681, 11.866], [3.215, 8.506, 14.468], [8.234, 1.55, 14.566], [1.822, 7.343, 11.758], [2.439, 9.745, 18.241], [9.609, 1.67, 13.441], [7.764, 0.518, 17.463], [3.961, 9.128, 17.626], [8.2, 7.314, 14.826], [5.068, 9.987, 10.995], [8.991, 3.191, 12.786], [6.612, 0.994, 14.55], [6.28, 5.556, 15.617]]}, "notes_on_the_results": {"known_limit": "Where our DFT code holds a lanthanide's 4f shell in the core, it uses pslibrary's PAW files with an added f projector. That projector was set by agreement with VASP, so a repeat in VASP isn't wholly independent. "}, "run_times": ["melt and quench of 2 cells with the learned potential PET-MAD, 64 runs (164 atoms): 2,225 to 6,183 s each on 4 vCPUs (AMD EPYC, Intel Xeon).", "r²SCAN relaxation in our DFT code, 128 runs (164 atoms): 113 to 864 s each on 16 vCPUs (AMD EPYC, Intel Xeon).", "HSE06 single point in our DFT code, 4 runs (164 atoms): 510 to 821 s each on 16 vCPUs (AMD EPYC, Intel Xeon)."]}